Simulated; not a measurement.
{"formula": "Bi2CuHfS5", "space_group": "Cmc2_1", "property": "Bader charges", "method": {"name": "r²SCAN+rVV10, with Bader's analysis of the density", "program": "our DFT code", "known_error": "In our tests on over 100 crystals, our DFT code's and VASP's mean charges of an element differed by 0.01 e in the median, and by about 0.3 e at most, in perchlorates, where our DFT code's match a calculation with all the electrons."}, "notes": ["Sites are numbered by element in the order of the structure's list, and are given only where an element's atoms differ by 0.05 e or more.", "A Bader charge is not an oxidation state: in a salt it's usually smaller, and in an alloy it also counts how the atoms share the space.", "Our own script averages the atoms' charges, and gives any maximum of the density on a bond between two like atoms of a non-metal or metalloid to those atoms.", "Electrons between the atoms, as in an electride, count as an atom's unless the density has a maximum there.", "The values leave out spin–orbit coupling."], "structure": {"cell": {"a": 3.668, "b": 16.485, "c": 12.799}, "sites": [["Bi", "4a", 0, 0.1116, 0], ["Bi", "4a", 0, 0.1221, 0.3383], ["Cu", "4a", 0, 0.4369, 0.2116], ["Hf", "4a", 0, 0.1891, 0.6345], ["S", "4a", 0, 0.0425, 0.6075], ["S", "4a", 0, 0.2808, 0.9952], ["S", "4a", 0, 0.3055, 0.2697], ["S", "4a", 0, 0.3533, 0.6537], ["S", "4a", 0, 0.4927, 0.8646]], "relaxed_in": "r²SCAN+rVV10", "starting_structure": "a calculated one from the Alexandria database"}, "values": {"mean_charges_e": {"Bi": 1.18, "Cu": 0.49, "Hf": 2.17, "S": -1.0}, "charges_of_unlike_sites_e": {"S1": -0.99, "S2": -1.11, "S3": -1.1, "S4": -0.94, "S5": -0.86}, "mean_basin_volumes_Å3": {"Bi": 23.5, "Cu": 12.6, "Hf": 12.3, "S": 24.3}}, "ground_state": {"method": "r²SCAN+rVV10", "program": "our DFT code", "energy_above_hull_meV_per_atom": 73, "magnetic_order": "none"}, "run_times": {"this_property": ["Our DFT code, r²SCAN+rVV10 single point with Bader charges (18 atoms, 240 k-points): 61 s on 16 vCPUs (Intel Xeon)."]}}